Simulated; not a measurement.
{"formula": "NaLi2Tl3Br6", "space_group": "C2/m", "property": "relaxed structure and formation energy", "method": {"name": "r²SCAN+rVV10", "program": "our DFT code"}, "notes": ["A learned potential took the relaxation's first steps, and DFT finished it. No distortion of lower symmetry was looked for, except any that an order of spins or orbitals brings, so the crystal may be unstable against one.", "The values with spin–orbit coupling rest on a further run, with no atom moved. All the others leave it out. In our tests on six compounds, our DFT code and VASP differed by 0.01 eV per atom on average in the coupling's effect on the formation energy.", "The hull is built from a list of measured and predicted phases of these elements, in the same method. Most of those were relaxed by a learned potential and then loosely by DFT, which in a few left the potential's cell as it was.", "Without spin–orbit coupling, which lowers free atoms of Tl, Pb, Bi and Po, the cohesive energy is too high.", "A label such as Tl1 counts that element's sites, in the structure's order.", "The formation energy is relative to bcc Na, bcc Li, hcp Tl and solid Br₂.", "Our list of phases has no other structure of this formula, so none was compared.", "Without spin–orbit coupling, the gap in r²SCAN+rVV10 of a halide of Tl or Pb is typically about 10% too narrow.", "With spin–orbit coupling a gap in r²SCAN+rVV10 is usually too narrow, so it needn't be nearer the real one than the gap without."], "structure": {"cell": {"a": 19.179, "b": 4.194, "c": 8.894, "beta": 108.76}, "sites": [["Na", "2a", 0, 0, 0], ["Li", "4i", 0.3287, 0, 0.6624], ["Tl", "2c", 0, 0, 0.5], ["Tl", "4i", 0.3379, 0, 0.1775], ["Br", "4i", 0.1645, 0, 0.1088], ["Br", "4i", 0.179, 0, 0.5518], ["Br", "4i", 0.4794, 0, 0.7623]], "relaxed_in": "r²SCAN+rVV10", "before_relaxation": {"source": "a calculated one from the Alexandria database", "space_group": "C2/m", "cell": {"a": 19.39, "b": 4.334, "c": 8.989, "beta": 107.17}, "sites": [["Na", "2a", 0, 0, 0], ["Li", "4i", 0.3286, 0, 0.6587], ["Tl", "2c", 0, 0, 0.5], ["Tl", "4i", 0.3363, 0, 0.1729], ["Br", "4i", 0.1644, 0, 0.11], ["Br", "4i", 0.1795, 0, 0.5546], ["Br", "4i", 0.4793, 0, 0.7606]]}}, "values": {"formation_energy_eV_per_atom": -1.311, "energy_above_hull_meV_per_atom": 44, "cohesive_energy_eV_per_atom": 3.01, "band_gap_eV": 2.56, "gap_is_direct": false, "least_direct_gap_eV": 2.91, "density_g_per_cm3": 5.54, "volume_Å3_per_atom": 28.22, "magnetic_order": "none", "formation_energy_with_spin_orbit_eV_per_atom": -1.269, "band_gap_with_spin_orbit_eV": 2.38, "least_direct_gap_with_spin_orbit_eV": 2.71, "dimensions_of_bonding": 3, "is_polar": false, "nearest_neighbours_Å": {"Li–Br": 2.72, "Na–Br": 2.91, "Tl–Br": 3.18}, "neighbours": {"Na": "6 Br (4 at 2.91 and 2 at 2.99 Å) [NaBr₆ octahedron, angles 83 to 97°]", "Li": "6 Br at 2.72 to 2.90 Å [LiBr₆ octahedron, angles 85 to 97°]", "Tl1 and Tl2": "6 Br at 3.18 to 3.37 Å [TlBr₆ octahedron, angles 75 to 105°]", "Br1": "2 Li at 2.90 Å, 1 Na at 2.99 Å and 3 Tl (1 at 3.18 and 2 at 3.29 Å)", "Br2": "3 Li (1 at 2.72 and 2 at 2.80 Å) and 3 Tl (2 at 3.29 and 1 at 3.31 Å)", "Br3": "1 Li at 2.74 Å, 2 Na at 2.91 Å and 3 Tl (2 at 3.25 and 1 at 3.37 Å)"}, "lowest_mixture_of_other_formulas": [{"formula": "TlBr", "space_group": "Pm-3m", "share_of_atoms": 0.5, "formation_energy_eV_per_atom": -0.954, "structure_is_from": "the Materials Project"}, {"formula": "LiBr", "space_group": "Fm-3m", "share_of_atoms": 0.333, "formation_energy_eV_per_atom": -1.736, "structure_is_from": "the Materials Project"}, {"formula": "NaBr", "space_group": "Fm-3m", "share_of_atoms": 0.167, "formation_energy_eV_per_atom": -1.8, "structure_is_from": "the Materials Project"}], "energy_above_that_mixture_meV_per_atom": 44}, "notes_on_the_results": {"notes": ["Through its 6 Br, Na shares edges with 2 Na, 4 Li and 6 Tl, and corners with 6 Tl. Through its 6 Br, Li shares edges with 2 Na, 4 Li and 6 Tl, and corners with 6 Tl. Through its 6 Br, Tl1 shares edges with 2 Na, 4 Li and 6 Tl, and corners with 4 Na and 2 Li. Through its 6 Br, Tl2 shares edges with 2 Na, 4 Li and 6 Tl, and corners with 1 Na and 5 Li.", "No moments survive from a start with parallel spins.", "The band gap is indirect, from the zone-boundary point k = (1, 0, −0.5) to the zone-boundary point k = (0.5, 0.5, 0). The least direct gap lies at a point near k = (1.17, 0, −0.25). Here k is in the reciprocal axes of the conventional cell."], "on_the_method": {"known_error": "On compounds with a large volume per atom in our tests, it missed measured formation enthalpies by 0.06 eV per atom and volumes by 1.7% on average. Its competing phases and elements may have used any of our builds. Put on one zero, their energies agreed within 0.13 meV per atom in nine of ten, but about one magnetic run in fifty ended in another state."}}, "run_times": {"relaxation_and_ground_state": ["The learned potential PET-MAD, first guess at the structure, which DFT may not use (12 atoms): 10 s on 4 vCPUs (AMD EPYC).", "Our DFT code, r²SCAN+rVV10 single point, 2 runs (12 atoms): 9 s (20 k-points) and 18 s (36 k-points, spin-polarised) on 4 vCPUs (Intel Xeon).", "Our DFT code, r²SCAN+rVV10 relaxation, 2 runs (12 atoms): 13 s (135 k-points, 2 steps) and 14 s (36 k-points, 7 steps) on 16 vCPUs (Intel Xeon).", "Our DFT code, r²SCAN+rVV10 single point with band energies, 2 runs (12 atoms, 36 k-points): 8 s (bands at 66 k-points) and 15 s (bands at 43 k-points) on 16 vCPUs (Intel Xeon).", "Our DFT code, r²SCAN+rVV10+SOC single point with band energies, 2 runs (12 atoms, 20 k-points): 10 s (bands at 12 k-points) and 12 s (with a search for the band edges over many further k-points) on 16 vCPUs (Intel Xeon).", "Together these used 22 vCPU-minutes."]}}